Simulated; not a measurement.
{"property": "hyperfine couplings of a paramagnetic defect, as ESR and ENDOR would see them", "host": "zinc-blende InP", "formula": "InP", "defect": "Cd on a site of In next to Cd on a site of In", "symbol": "Cd_In–Cd_In", "charge": -1, "spin_S": "1/2", "method": "Every coupling is calculated by DFT, and not measured, in the plane-wave PAW program VASP 6.6.1 (a patched build), with the tensors as in Szász, Hornos, Marsman and Gali (Phys. Rev. B 88, 075202). Each is under its method's name: the screened hybrid HSE06; DD-PBE0, an unscreened hybrid with a share of 1/ε∞ = 0.103 of exact exchange (with ε∞ from r²SCAN in our DFT code); the meta-GGA r²SCAN; or the GGA PBEsol. With less exact exchange a trapped carrier tends to spread further. The cell has 216 sites, on r²SCAN's lattice from our DFT code, with one mean-value k-point, a cutoff of 400 eV and the PAW files Cd_GW, In and P_GW. The starting structure and the spin came from an earlier search over sites, shapes and spins, in r²SCAN and HSE06 in our DFT code. HSE06 relaxed it at that spin, aiming at forces under 0.05 eV/Å. Each method was then made self-consistent at that one structure and spin, from HSE06's orbitals. To show the one k-point's error, which is probably smaller in the hybrids, PBEsol was also run on a 2×2×2 Monkhorst–Pack mesh. It leaves out the frozen core's polarisation at Cd, In and P. No quadrupole coupling is given for In, as the field gradient there depends too much on the PAW file or on spin–orbit coupling. The calculation is scalar-relativistic, with no spin–orbit coupling, and so has no g shift and no orbital term. It has no vibrations either. Nuclear spins, moments and abundances are from EasySpin's table, after Stone (IAEA INDC(NDS)-0658 and 0650).", "lab_check": "For nuclei other than transition-metal guests' own, the method passed its check against 73 measured couplings of 45 centres: HSE06's median error in a coupling's size was 7%, with 65 within 30%. DD-PBE0's was 7%, r²SCAN's 10% and PBEsol's 19%. HSE06's median error in 16 measured quadrupole couplings' sizes was 8%, and 58 of 71 centres had the point group of their source's model. Signs weren't checked, and many of the measured values were read from abstracts or from others' tables. Another 8 measured centres have no finished calculation.", "known_error": "In tests in HSE06 on a few centres, the largest coupling of the atom with the most spin changed by up to 7% in a cell twice as large (5 centres, in SiC, AlN, Si₃N₄ and HfO₂), by up to 3% with a higher cutoff and finer grids (9 centres), and by under 1% when relaxed further (10). In the first two of those tests, weaker couplings changed by up to 11% and 6%. All of those were at the Γ point. For five more centres in smaller cells of InGaZnO₄, In₂O₃ and ZnO, three of them at a mean-value point, the higher cutoff and finer grids changed none by over 4%. In narrower gaps the spin reaches further, and the errors are larger: for Se⁺ in Si, in PBEsol, 512 sites on a mesh changed the nearest Si's coupling by about 20%, and a weaker one by over a factor of two. Each PAW file was tested on a few small radicals or free ions, against all-electron X2C in PySCF in the same functional, with the coupling's operator by our own code. Each isotope below has VASP's error in a for the worst test with s-like spin, and for the worst with pure p or d spin, whose a comes from polarisation alone, where there was such a test. Those errors are percentages of the all-electron HSE06 value, and a positive one lies on the side away from zero. With p or d spin, much of r²SCAN's and PBEsol's difference from HSE06 in a is this error in the core's treatment, so b and the atoms' spins compare the functionals more fairly. The field gradients weren't tested in that way. Quadrupole couplings of B, Zn, Ga, Ge and In may be somewhat off. Searching 61 defects again, with three times the random moves, found a lower state at 7 of their 183 stable charges (4%).", "definitions": "Couplings are for H = S·A·I, with the state's whole spin S, and include the sign of the isotope's magnetic moment. The isotropic part a is the contact term. The axial part b is half of the dipolar principal value of largest size, so an axial tensor has a + 2b along its axis and a − b across it. At g = 2, 28.0 MHz splits a line by 1 mT. Vzz is the electric field gradient's principal value of largest size, and η is |Vxx − Vyy|/|Vzz|. In the methods other than HSE06, b and Vzz are from the principal values whose axes lie nearest to HSE06's. An atom's spin is the net spin, in electrons, of all the space that is nearer to it than to any other atom, so a vacancy's is shared among its neighbours. The parts by angular momentum are those within its PAW sphere, which misses much of a diffuse orbital and can take in some of a neighbour's. Places are in Å from the defect's middle. They and the axes are in the Cartesian frame of the primitive cell below. A small v is a vacancy.", "notes": ["In HSE06 12% of the net spin lies on the half of the cell's atoms that are furthest from the defect and from its main spins, so its couplings probably depend on the cell's size."], "structure_in_HSE06": {"in_words": "One Cd lies on a 4-fold site of In, with 4 P at 2.54 to 2.60 Å. One Cd lies on a 4-fold site of In, with 4 P at 2.54 to 2.60 Å. Those two atoms are 4.14 Å apart.", "atoms_as_element_x_y_z_spin": ["Cd -1.46 0.00 1.46 0.03", "Cd 1.46 0.00 -1.46 0.03", "P -0.02 1.43 -2.95 0.01", "P -2.95 1.43 -0.02 0.01", "P 2.95 1.43 0.02 0.01", "P 0.02 1.43 2.95 0.01", "P 2.92 -1.55 -2.93 0.10", "P -2.93 -1.55 2.93 0.10", "P 0.00 -1.57 0.00 0.33"]}, "spin_on_all_atoms_by_element": {"HSE06": {"Cd": 0.06, "In": 0.01, "P": 0.93}, "DD-PBE0": {"Cd": 0.05, "In": 0.03, "P": 0.92}, "r²SCAN": {"Cd": 0.05, "In": 0.02, "P": 0.93}, "PBEsol": {"Cd": 0.05, "In": 0.06, "P": 0.9}, "PBEsol on the mesh": {"Cd": 0.04, "In": 0.06, "P": 0.9}}, "isotopes": {"¹¹¹Cd": {"I": "1/2", "γ/2π_MHz/T": -9.069, "natural_abundance_percent": 12.8, "tests_on_radicals": {"with s-like spin": {"all_electron_a_in_HSE06_MHz": -3658, "VASP's_error_percent": {"HSE06": -2, "r²SCAN": -4, "PBEsol": 2}}, "VASP's_error_in_b_in_HSE06_percent": 3}}, "³¹P": {"I": "1/2", "γ/2π_MHz/T": 17.251, "natural_abundance_percent": 100.0, "tests_on_radicals": {"with s-like spin": {"all_electron_a_in_HSE06_MHz": 1159, "VASP's_error_percent": {"HSE06": 2, "r²SCAN": -4, "PBEsol": 3}}, "with pure p spin": {"all_electron_a_in_HSE06_MHz": 131, "VASP's_error_percent": {"HSE06": 14, "r²SCAN": -21, "PBEsol": 31}}, "VASP's_error_in_b_in_HSE06_percent": -1}}, "¹¹⁵In": {"I": "9/2", "γ/2π_MHz/T": 9.386, "Q_barn": 0.77, "natural_abundance_percent": 95.71, "tests_on_radicals": {"with s-like spin": {"all_electron_a_in_HSE06_MHz": 3007, "VASP's_error_percent": {"HSE06": -1, "r²SCAN": 1, "PBEsol": 4}}, "with pure p spin": {"all_electron_a_in_HSE06_MHz": -489, "VASP's_error_percent": {"HSE06": 8, "r²SCAN": 53, "PBEsol": 2}}, "VASP's_error_in_b_in_HSE06_percent": 2}}}, "about_the_shells": "No symmetry was imposed on the runs. The approximate point group has those of the crystal's operations that keep the nearby atoms within 0.07 Å (0.2 Å in a flexible network, if its bonds match), and the main spins and their couplings within 15%, in HSE06 or on a mesh if one was run. Spins and tensors are averaged over it, since the supercell and its k-point often have less symmetry than the defect. Where they split like nuclei by more than that, the group found is too low. A shell is the nuclei of one element that lie about as far from the defect's middle and whose principal values match within about 5% of the largest, by symmetry or by chance. Its values are their mean, and its place, neighbours and axis are those of one of them. Only the defect's own atoms, those with the most spin and the most strongly coupled are given, and none that lies nearly as close to the defect's image in the next cell. The values are for one frozen structure, whose spin can be gathered on fewer atoms than ESR finds. A real centre that hops or tunnels between like distortions shows their average, and one on another of the host's sites may differ.", "approximate_point_group": "C2v", "shells": [{"nucleus": "¹¹¹Cd", "count": 2, "role": "the defect's own", "place_Å": "-1.46 0.00 1.46", "from_the_nearest_atom_with_the_most_spin_Å": 2.6, "neighbours": "4 P at 2.54 to 2.60 Å", "spin_on_each_atom": {"HSE06": 0.029, "DD-PBE0": 0.026, "r²SCAN": 0.024, "PBEsol": 0.023, "PBEsol on the mesh": 0.022}, "spin_in_its_sphere_in_HSE06": {"s": -0.005, "p": 0.015, "d": 0.013, "f": 0.001}, "isotropic_a_MHz": {"HSE06": 152, "DD-PBE0": 101, "r²SCAN": 97.2, "PBEsol": 46.8, "PBEsol on the mesh": 44.4}, "axial_b_MHz": {"HSE06": -21.0, "DD-PBE0": -16.9, "r²SCAN": -15.6, "PBEsol": -12.9, "PBEsol on the mesh": -10.9}, "principal_values_in_HSE06_MHz": [177, 168, 110], "axis_of_b_in_HSE06": "-0.66 0.35 0.66"}, {"nucleus": "³¹P", "count": 1, "role": "the one with the most spin in HSE06", "place_Å": "0.00 -1.57 0.00", "neighbours": "2 In at 2.52 Å and 2 Cd at 2.60 Å", "spin_on_each_atom": {"HSE06": 0.325, "DD-PBE0": 0.249, "r²SCAN": 0.242, "PBEsol": 0.178, "PBEsol on the mesh": 0.163}, "spin_in_its_sphere_in_HSE06": {"s": 0.005, "p": 0.18}, "isotropic_a_MHz": {"HSE06": 44.8, "DD-PBE0": 28.2, "r²SCAN": 73.1, "PBEsol": 34.6, "PBEsol on the mesh": 33.4}, "axial_b_MHz": {"HSE06": 116, "DD-PBE0": 88.8, "r²SCAN": 84.3, "PBEsol": 62.7, "PBEsol on the mesh": 50.7}, "principal_values_in_HSE06_MHz": [277, -72.5, -70.0], "axis_of_b_in_HSE06": "-0.71 0.00 0.71"}, {"nucleus": "³¹P", "count": 2, "place_Å": "2.92 -1.55 -2.93", "from_the_nearest_atom_with_the_most_spin_Å": 4.14, "neighbours": "3 In at 2.54 to 2.55 Å and 1 Cd at 2.58 Å", "spin_on_each_atom": {"HSE06": 0.104, "DD-PBE0": 0.092, "r²SCAN": 0.091, "PBEsol": 0.076, "PBEsol on the mesh": 0.066}, "spin_in_its_sphere_in_HSE06": {"s": 0.004, "p": 0.059}, "isotropic_a_MHz": {"HSE06": 53.1, "DD-PBE0": 40.3, "r²SCAN": 59.2, "PBEsol": 38.3, "PBEsol on the mesh": 33.9}, "axial_b_MHz": {"HSE06": 38.4, "DD-PBE0": 34.0, "r²SCAN": 32.4, "PBEsol": 27.3, "PBEsol on the mesh": 21.8}, "principal_values_in_HSE06_MHz": [130, 15.2, 14.2], "axis_of_b_in_HSE06": "-0.68 0.28 0.68"}, {"nucleus": "¹¹⁵In", "count": 2, "place_Å": "-1.47 -3.01 -1.46", "from_the_nearest_atom_with_the_most_spin_Å": 2.52, "neighbours": "4 P at 2.52 to 2.57 Å", "spin_on_each_atom": {"HSE06": -0.004, "DD-PBE0": -0.002, "r²SCAN": -0.003, "PBEsol": 0.0, "PBEsol on the mesh": 0.001}, "spin_in_its_sphere_in_HSE06": {"s": -0.003, "p": -0.008, "d": 0.007}, "isotropic_a_MHz": {"HSE06": -79.0, "DD-PBE0": -59.6, "r²SCAN": -59.9, "PBEsol": -40.8, "PBEsol on the mesh": -38.1}, "axial_b_MHz": {"HSE06": -1.65, "DD-PBE0": -1.31, "r²SCAN": -1.81, "PBEsol": -1.11, "PBEsol on the mesh": -0.82}, "principal_values_in_HSE06_MHz": [-82.3, -77.8, -76.9], "axis_of_b_in_HSE06": "0.62 0.47 0.62"}, {"nucleus": "¹¹⁵In", "count": 2, "caution": "Some of these results are doubtful; see the notes after them.", "place_Å": "4.40 -0.07 -4.40", "from_the_nearest_atom_with_the_most_spin_Å": 6.4, "neighbours": "4 P at 2.55 to 2.57 Å", "spin_on_each_atom": {"HSE06": 0.007, "DD-PBE0": 0.007, "r²SCAN": 0.006, "PBEsol": 0.007, "PBEsol on the mesh": 0.006}, "spin_in_its_sphere_in_HSE06": {"s": -0.001, "p": 0.009, "d": 0.005}, "isotropic_a_MHz": {"HSE06": -36.3, "DD-PBE0": -28.1, "r²SCAN": -27.8, "PBEsol": -12.3, "PBEsol on the mesh": -7.67}, "axial_b_MHz": {"HSE06": 6.32, "DD-PBE0": 5.51, "r²SCAN": 5.02, "PBEsol": 4.57, "PBEsol on the mesh": 3.59}, "principal_values_in_HSE06_MHz": [-43.2, -42.0, -23.7], "axis_of_b_in_HSE06": "-0.61 -0.51 0.61", "notes_on_the_results": {"caution": ["Between the one k-point and the mesh, PBEsol differs by over a third in this shell's largest hyperfine coupling, so every method is rough there."]}}, {"nucleus": "¹¹⁵In", "count": 4, "place_Å": "4.42 -3.00 -1.48", "from_the_nearest_atom_with_the_most_spin_Å": 4.88, "neighbours": "4 P at 2.54 to 2.57 Å", "spin_on_each_atom": {"HSE06": -0.002, "DD-PBE0": -0.001, "r²SCAN": -0.001, "PBEsol": 0.0, "PBEsol on the mesh": 0.001}, "spin_in_its_sphere_in_HSE06": {"s": -0.001, "p": -0.003, "d": 0.002}, "isotropic_a_MHz": {"HSE06": -32.5, "DD-PBE0": -27.2, "r²SCAN": -28.9, "PBEsol": -19.8, "PBEsol on the mesh": -18.2}, "axial_b_MHz": {"HSE06": -0.68, "DD-PBE0": -0.65, "r²SCAN": -0.85, "PBEsol": -0.62, "PBEsol on the mesh": -0.48}, "principal_values_in_HSE06_MHz": [-33.8, -32.1, -31.5], "axis_of_b_in_HSE06": "0.29 -0.46 0.84"}, {"nucleus": "³¹P", "count": 2, "place_Å": "5.89 -1.53 -5.90", "from_the_nearest_atom_with_the_most_spin_Å": 8.34, "neighbours": "4 In at 2.56 to 2.57 Å", "spin_on_each_atom": {"HSE06": 0.026, "DD-PBE0": 0.026, "r²SCAN": 0.027, "PBEsol": 0.025, "PBEsol on the mesh": 0.018}, "spin_in_its_sphere_in_HSE06": {"s": 0.001, "p": 0.016}, "isotropic_a_MHz": {"HSE06": 7.61, "DD-PBE0": 6.02, "r²SCAN": 13.6, "PBEsol": 8.02, "PBEsol on the mesh": 7.37}, "axial_b_MHz": {"PBEsol": 9.74, "PBEsol on the mesh": 6.4}, "principal_values_in_HSE06_MHz": [28.3, -2.89, -2.61], "axis_of_b_in_HSE06": "-0.69 0.19 0.69"}, {"nucleus": "¹¹⁵In", "count": 2, "caution": "Some of these results are doubtful; see the notes after them.", "place_Å": "7.38 -0.05 -7.38", "from_the_nearest_atom_with_the_most_spin_Å": 10.54, "neighbours": "4 P at 2.55 to 2.56 Å", "spin_on_each_atom": {"HSE06": 0.002, "DD-PBE0": 0.002, "r²SCAN": 0.002, "PBEsol": 0.002, "PBEsol on the mesh": 0.002}, "spin_in_its_sphere_in_HSE06": {"s": -0.001, "p": 0.003, "d": 0.002}, "isotropic_a_MHz": {"HSE06": -20.3, "DD-PBE0": -18.1, "r²SCAN": -17.2, "PBEsol": -12.2, "PBEsol on the mesh": -5.45}, "axial_b_MHz": {"HSE06": 2.05, "DD-PBE0": 2.08, "r²SCAN": 1.93, "PBEsol": 2.03, "PBEsol on the mesh": 1.14}, "principal_values_in_HSE06_MHz": [-22.5, -22.3, -16.3], "axis_of_b_in_HSE06": "-0.68 -0.25 0.68", "notes_on_the_results": {"caution": ["Between the one k-point and the mesh, PBEsol differs by over a third in this shell's largest hyperfine coupling, so every method is rough there."]}}], "agreement_between_methods": {"about": "Each is against HSE06. The overlap is 1 − Σ|s − s′|/Σ(|s| + |s′|) over all atoms, and is 1 where their spins are the same. The counts and the mean are over the shells above that have a principal value of 5 MHz or more in HSE06, and the mean is of the changes' sizes, in the principal value whose axis lies nearest to that of HSE06's largest.", "DD-PBE0": {"overlap_of_the_atoms'_spins": 0.9, "shells_with_the_same_sign_of_a": "8 of 8", "same_strongest_shell": true, "mean_change_in_the_largest_principal_value_percent": 19}, "r²SCAN": {"overlap_of_the_atoms'_spins": 0.88, "shells_with_the_same_sign_of_a": "8 of 8", "same_strongest_shell": true, "mean_change_in_the_largest_principal_value_percent": 18}, "PBEsol": {"overlap_of_the_atoms'_spins": 0.78, "shells_with_the_same_sign_of_a": "8 of 8", "same_strongest_shell": true, "mean_change_in_the_largest_principal_value_percent": 40}}, "host_crystal": {"space_group": "F-43m", "primitive_cell_Å": ["2.9534 -2.9534 0.0000", "-2.9534 0.0000 -2.9533", "2.9534 2.9534 0.0000"], "supercell_matrix": [[-3, -6, -3], [-3, 0, 3], [-3, 0, -3]], "nearest_image_Å": 17.7}, "run_times": ["a rough start in PBEsol or PBEsol+U, an HSE06 relaxation, and the couplings in HSE06 and then in the three other methods, and in PBEsol on a mesh, in VASP (216 atoms): 17,232 s on 32 vCPUs (AMD EPYC)."]}